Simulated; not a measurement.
{"formula": "Sn3F8", "space_group": "P2_1/c", "property": "Mössbauer parameters", "of": {"nucleus": "119Sn"}, "method": {"name": "r²SCAN+rVV10", "program": "dft", "known_error": "In our tests its isomer shifts missed 27 measured ones by 0.12 mm/s on average, and its splittings were typically a quarter off, and too large for tin(II)."}, "notes": ["The parameters are for atoms at rest. Velocities are for the γ ray of 23.87 keV. The splitting has the sign of eQVzz, for the excited level's tabulated quadrupole moment Q of −132 mb (Stone, IAEA, INDC(NDS)-0833, 2021). A site's number counts its element's sites in the structure's order.", "The isomer shift is against CaSnO₃ or SnO₂, from the density at the nucleus by a straight line that is fitted to the measured shifts of 27 sites. How well it ranks similar crystals hasn't been tested.", "Spin–orbit coupling is left out, which can move the gradients at and beside Sn. In our tests it moved some heavy elements' by next to nothing, and Bi's in Bi₂Se₃ by over half.", "The remaining notes are on the crystal's structure and ground state.", "The gap of a halide in r²SCAN+rVV10 is typically 25 to 35% too narrow, by our tests."], "values": {"sites": {"Sn1": {"isomer_shift_mm_per_s": -0.24, "quadrupole_splitting_mm_per_s": -0.49, "Vzz_1e21_V_per_m2": 5.69, "asymmetry": 0.53, "Vzz_axis": "at 88° to its shortest bond (to F)"}, "Sn2": {"isomer_shift_mm_per_s": 3.82, "quadrupole_splitting_mm_per_s": 1.61, "Vzz_1e21_V_per_m2": -19.4, "asymmetry": 0.12, "Vzz_axis": "at 32° to its shortest bond (to F)"}}, "mean_isomer_shift_mm_per_s": 2.47}, "structure": {"cell": {"a": 5.044, "b": 5.278, "c": 13.371, "beta": 112.07}, "sites": [["Sn", "2a", 0, 0, 0], ["Sn", "4e", 0.3165, 0.0501, 0.3326], ["F", "4e", 0.086, 0.1115, 0.753], ["F", "4e", 0.1114, 0.1813, 0.4458], ["F", "4e", 0.2696, 0.6917, 0.4551], ["F", "4e", 0.3052, 0.0408, 0.1441]], "relaxed_in": "r²SCAN+rVV10", "starting_structure": "a calculated one from the Materials Project"}, "ground_state": {"method": "r²SCAN+rVV10", "program": "dft", "energy_above_hull_meV_per_atom": 0, "magnetic_order": "none"}, "notes_on_the_results": {"notes": ["By Löwdin's projections, Sn1's valence shell holds 0.73 s and 1.24 p electrons, of which the p orbital along the axis of Vzz holds 0.41 electrons, and the two across it 0.41 each on average; Sn2's valence shell holds 1.80 s and 1.03 p electrons, of which the p orbital along the axis of Vzz holds 0.46 electrons, and the two across it 0.28 each on average. These counts move charge from anions to cations, so they compare only between sites with like neighbours, and to about 0.03 electron. In our tests an imbalance of under 0.2 electron followed the gradient poorly. In a few test crystals an s electron was worth about +3.6 mm/s of shift, and a p electron −0.4."]}, "run_times": {"this_property": ["r²SCAN+rVV10 single point with electric field gradients (22 atoms, 120 k-points): 15 s on 16 vCPUs (AMD EPYC).", "r²SCAN+rVV10 single point (22 atoms, 120 k-points): 18 s on 16 vCPUs (AMD EPYC).", "Together these used 8.8 vCPU-minutes."]}}